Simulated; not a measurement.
{"fragment": "SiCl3N(CH3)2", "formula": "SiC2H6NCl3", "face": "δ-Ni₂Si(100)", "about": "Part of a network of reactions for the thermal atomic layer deposition of Ni2Si on itself. The slab was cut from the crystal at rev-vdW-DF2's lattice (a = 5.016, b = 3.715, c = 7.040 Å), and is 6.9 Å thick, with its lowest 44% of atoms held and Ni outermost. In rev-vdW-DF2 it had the lowest surface energy, by only 1 to 3%, of 57 endings of 9 low-index faces that aren't polar, each in its smallest cell, at chemical potentials midway between those of the film's equilibria with its two neighbouring solids. In rev-vdW-DF2's tests of this slab with Cl, CO and an adatom, a finer k-mesh than the energies' moved an energy of adsorption by up to 0.007 eV (0.5%), a wider cell (where the site was the same) by 0.009 eV (0.7%), and more held layers by 0.07 eV (5.0%), where the percentages are of those energies' mean size. The film is taken to be this form of the crystal, though it may grow in another, or be amorphous.", "method": "Plane-wave PAW DFT. rev-vdW-DF2 made the structures and vibrations, from starts that learned potentials proposed, and r²SCAN+rVV10, optB88-vdW and RPBE are single points on those structures. optB88-vdW is close kin to rev-vdW-DF2, so their agreement shows little, and RPBE has no dispersion, so it binds large fragments too weakly. A star marks what is adsorbed. Each fragment is alone in its cell on a clean face, where a film that grows is crowded and rough. Energies are electronic, with no zero-point energy unless they say so. The slab is Ni48Si24, with its lowest 32 atoms held, in a cell of 1.05 nm² by 25 Å, with a dipole correction. Its k-mesh is 2×2 shifted for structures and 3×3 for energies, which are extrapolated from a Gaussian smearing of 0.2 eV. Each energy had a search for lower electronic states. rev-vdW-DF2's also tested for a magnet, and the other methods have spin only where it found one. Free molecules and solids were relaxed in rev-vdW-DF2 too, in cells and meshes of their own, and each method has one cutoff for them and the slab. Atoms count as bonded within 1.22 times the sum of their covalent radii plus 0.1 Å, and hollows of different stacking aren't told apart. Wavenumbers are with the slab held still, so by the reduced mass the stretch of a bond to one of its atoms is too low, by up to about half where that atom is much the lighter.", "search": "The learned potential PET-MAD relaxed 112 starts, which were made by bringing the free molecule down onto the face, so a form that lies behind a barrier isn't among them. It then tried 96 changes to the lowest. Another learned potential relaxed 144 more starts. DFT relaxed 5 of the proposed structures.", "known_errors": ["Against 9 binding energies of H, O and small molecules on Ru, Rh and Ir, derived from measurements, the mean absolute error was 0.33 eV (29% of the mean size) in rev-vdW-DF2, 0.49 (43%) in r²SCAN+rVV10, 0.33 (29%) in optB88-vdW and 0.29 (25%) in RPBE. In rev-vdW-DF2, all of them were too strong. RPBE's error is mostly that of NH₃ and two alkanes, which it binds too weakly or not at all. In rev-vdW-DF2, 7 differences between them of over 0.2 eV (0.61 on average) were 25% off, and 100% had the right sign. So rev-vdW-DF2 missed our pass mark (0.2 eV and 25%, with differences under 50% off and 85% right in sign). Trends between faces are barely tested. No measured case had a halogen, a precursor or a large ligand, or was on Mo or a compound.", "A random 75 early fragments were searched again, about three times as hard and from another seed. In rev-vdW-DF2 that found a state over 0.1 eV lower (3% of a mean formation energy) in 6 of them, by at most 0.8 eV. The larger ones among them had had about 50 to 65 starts on PET-MAD, where later ones have 112."], "adsorption_energy_eV": {"reaction": "SiCl3N(CH3)2(g) → SiCl3N(CH3)2*", "rev-vdW-DF2": -1.44, "r²SCAN+rVV10": -1.7, "optB88-vdW": -1.5, "RPBE": 0.04, "range": "1.74 eV, 149% of their mean size (0.26 eV without RPBE)", "signs": "differ, but only by RPBE's"}, "formation_energy_eV": {"reaction": "2 CH4(g) + NH3(g) + SiH4(g) + 3 HCl(g) → SiCl3N(CH3)2* + 6 H2(g)", "rev-vdW-DF2": -2.53, "r²SCAN+rVV10": -2.71, "optB88-vdW": -2.72, "RPBE": -0.15, "range": "2.57 eV, 127% of their mean size (0.19 eV without RPBE)", "signs": "agree"}, "desorption": {"about": "Whole, by detailed balance with an ideal gas, assuming that every collision sticks with no barrier, on 15 sites a nm². It may react sooner. The adsorbate's atoms vibrate harmonically on a rigid slab, with imaginary modes and those under 50 cm⁻¹ raised to that, which understates the entropy of what is loosely bound.", "°C": [200, 300, 400], "rev-vdW-DF2_zero_point_change_on_adsorbing_eV": 0.04, "free_energy_of_adsorption_at_10_Pa_eV": {"rev-vdW-DF2": [0.04, 0.34, 0.63], "r²SCAN+rVV10": [-0.22, 0.08, 0.37], "optB88-vdW": [-0.02, 0.28, 0.57]}, "log10_rate_constant_per_s": {"rev-vdW-DF2": [4.2, 6.7, 8.4], "r²SCAN+rVV10": [1.5, 4.4, 6.5], "optB88-vdW": [3.6, 6.2, 8.0], "range": [2.7, 2.3, 1.9]}, "unbound_at_this_structure_or_too_weakly_bound_for_a_rate_in": ["RPBE"]}, "in_rev-vdW-DF2": {"bonded": "N to 1 Ni; Cl to 1 Ni", "bonds_to_the_slab_Å": {"N5–Ni(s)": [2.09], "Cl13–Ni(s)": [2.33]}, "own_bonds_Å": {"C1–N5": 1.5, "N5–C6": 1.5, "N5–Si10": 1.77, "Si10–Cl11": 2.06, "Si10–Cl12": 2.02, "Si10–Cl13": 2.08}, "bader_charge_e": 0.03, "bader_charges_e": {"C1": 0.26, "N5": -1.37, "C6": 0.26, "Si10": 2.87, "Cl11": -0.73, "Cl12": -0.74, "Cl13": -0.71}, "work_function_eV": {"clean": 4.95, "with_it": 4.04}, "d_band_centre_of_the_bonded_atoms_when_clean_eV": -1.34, "largest_move_of_a_slab_atom_Å": 0.17, "wavenumbers_cm-1": "37 40 44 71 92 110 139 177 193 200 210 221 271 281 314 325 422 447 540 592 672 870 981 1078 1088 1137 1204 1384 1409 1418 1426 1437 1444 2904 2920 2968 3004 3037 3038", "poses_and_their_eV_above_it_on_the_structures_mesh": [["N to 1 Ni; Cl to 1 Ni", 0.0], ["N to 1 Ni; Cl to 1 Ni", 0.06], ["Cl to 1 Ni (×2)", 0.21], ["N to 1 Ni", 0.28], ["N to 1 Ni; Cl to 1 Ni (×2)", 0.39]], "structure_Å": "C1 0.00 0.00 2.66; H2 -0.03 0.10 3.75; H3 -0.31 0.95 2.19; H4 1.02 -0.23 2.33; N5 -0.94 -1.07 2.19; C6 -2.33 -0.72 2.64; H7 -2.61 0.23 2.16; H8 -2.37 -0.61 3.73; H9 -3.04 -1.49 2.30; Si10 -0.47 -2.65 2.86; Cl11 -0.42 -2.50 4.92; Cl12 -1.77 -4.12 2.37; Cl13 1.47 -3.18 2.34; Ni(s) -0.93 -1.11 0.10; Ni(s) 1.68 -3.56 0.05"}, "run_times": ["a search for a fragment's poses with the learned potential PET-MAD (85 atoms): 1,113 s on 16 vCPUs (Intel Xeon).", "relaxations with a learned potential, and not DFT (85 atoms): 37 s on one shared H100.", "rev-vdW-DF2 relaxation of a slab, 6 runs (72 to 85 atoms): 23 to 206 s each on 16 vCPUs (AMD EPYC, Intel Xeon).", "rev-vdW-DF2 single point on a slab, with a search for lower electronic states, 3 runs (72 to 85 atoms): 17 to 1,013 s each on 16 vCPUs (AMD EPYC, Intel Xeon).", "r²SCAN+rVV10 single point on a slab, with a search for lower electronic states, 2 runs (72 to 85 atoms): 100 to 211 s each on 16 vCPUs (AMD EPYC).", "optB88-vdW single point on a slab, with a search for lower electronic states, 2 runs (72 to 85 atoms): 37 to 84 s each on 16 vCPUs (AMD EPYC, Intel Xeon).", "RPBE single point on a slab, with a search for lower electronic states, 2 runs (72 to 85 atoms): 30 to 97 s each on 16 vCPUs (AMD EPYC, Intel Xeon).", "rev-vdW-DF2 force constants of an adsorbate by finite differences in the DFT code, 3 runs (85 atoms): 329 to 1,682 s each on 16 vCPUs (AMD EPYC, Intel Xeon)."]}